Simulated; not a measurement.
{"formula": "Ba2ThIrO6", "space_group": "Fm-3m", "property": "magnetic ground state among collinear orders", "method": {"name": "r²SCAN", "program": "The DFT code, and the DFT code for spin–orbit coupling, in r²SCAN's locally collinear form", "known_error": "On oxides and halides that come out as metals without a U in our tests, it told rightly whether a magnet has a net moment or is an antiferromagnet in 25 of 44, and gave moments to 32 of 38 that have no magnetic order. Its competing phases and elements may have used any of our builds. Put on one zero, their energies agreed within 0.13 meV per atom in nine of ten, but about one magnetic run in fifty ended in another state."}, "notes": ["The moments are spins alone, and a site's is that within a sphere whose radius is about 0.4 of its atom's shortest bond. That holds only a third to three quarters of a 4d or 5d ion's spin.", "The values with spin–orbit coupling rest on a further run, with no atom moved and the spins started along c. All the others leave it out.", "Without a U, r²SCAN can turn an insulating oxide or halide with moments into a metal.", "The magnetic orders were compared without spin–orbit coupling, which is strong on Ir, and can change which is lowest.", "r²SCAN can give a metal moments that are too large, or that the real one lacks, and can choose the wrong order."], "caution": "Some of these results are doubtful; see the notes after them.", "values": {"magnetic_order": "ferromagnetic", "kind_of_order_is_decided_in_this_method": true, "net_moment_μB_per_formula_unit": 1.0, "magnetisation_T": 0.075, "site_moments_μB": {"Ir": 0.48, "O": 0.05}, "spin_polarisation_at_fermi_level_percent": -100, "whole_band_gap_of_the_insulating_spin_eV": 3.07, "with_spin_orbit": {"sizes_of_spin_moments_μB": {"Ir": 0.12}, "net_spin_moment_μB_per_formula_unit": 0.26}, "without_it_on_the_same_k_points": {"sizes_of_spin_moments_μB": {"Ir": 0.48}, "net_spin_moment_μB_per_formula_unit": 1.0}, "list_of_orders": [{"order": "parallel spins", "energy_meV_per_magnetic_atom": 0}, {"order": "spins opposed in 1/4 of the Ir–Ir pairs at 6.04 Å", "energy_meV_per_magnetic_atom": 19.1}, {"order": "spins opposed in half of the Ir–Ir pairs at 6.04 Å", "energy_meV_per_magnetic_atom": 33}, {"order": "spins opposed in 2/3 of the Ir–Ir pairs at 6.04 Å (0.3 μB on Ir)", "energy_meV_per_magnetic_atom": 49}]}, "structure": {"cell": {"a": 8.541}, "sites": [["Ba", "8c", 0.25, 0.25, 0.25], ["Th", "4a", 0, 0, 0], ["Ir", "4b", 0.5, 0.5, 0.5], ["O", "24e", 0.2654, 0, 0]], "relaxed_in": "r²SCAN", "starting_structure": "a calculated one from the Alexandria database"}, "ground_state": {"method": "r²SCAN", "program": "The DFT code, and the DFT code for spin–orbit coupling, in r²SCAN's locally collinear form", "energy_above_hull_meV_per_atom": 23}, "notes_on_the_results": {"notes": ["By their coarse meshes of k-points, the list's energies can be several meV off.", "The polarisation is averaged over about 0.1 eV, and is negative since it favours the minority spin.", "This is the lowest state found from nine collinear starts. The list's distances and energies, per Ir, are from rougher runs with fewer k-points, on the structure relaxed from parallel spins. With the two compared states relaxed and with the full k-points, the best other state of short period (spins opposed in half of the pairs at 6.04 Å) lies 27 meV per Ir higher. An order that turns over less often, as with two layers up and two down, or unevenly, as with one spin in four, lies closer to parallel spins, at +19.8 meV per Ir with the full k-points, but isn't counted as the best other state. The list leaves out the state without moments, which lies at +63.", "The Ir ions lie on a symmetry axis and, by a rough count from the net moment, may have their d level partly filled. Uniform strains that split it led to no clearly lower state, but no run started from a Jahn–Teller distortion that alternates from ion to ion. So r²SCAN could have missed a gap that needs such a distortion, or an order of the orbitals or charges.", "It is a half-metal, with its gap in the majority spin.", "Spin–orbit coupling takes the ground state's density of states at the Fermi level from 0.41 to 0.10 per eV per atom. The states vary steeply with energy near the Fermi level, so their average can be far from the density at that level itself.", "With spin–orbit coupling, Ir's spin density can point many ways within each atom, and r²SCAN has no unique form for that. The run with it takes the locally collinear form, which follows the spin's direction at each point. The gap and Ir's spin can depend strongly on that choice, and on the code. The projected form, which is the DFT code's default and takes only the spin along one axis, tends to give narrower gaps, and the multicollinear form wider ones. None is known to be the most accurate.", "The integral of the spin density's size, whatever its direction, is 1.01 μB per formula unit with the coupling and 1.09 without it."]}}